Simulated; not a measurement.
{"material": "amorphous SiO₂/largely crystalline HfO₂ with an oxide layer of 50% Mo and 50% Ta", "family": "dipole layers between amorphous silica and largely crystalline hafnia", "design": {"dopant": "Mo", "codopant": "Ta", "share": 50}, "added_cations_1e14_per_cm2": {"Mo": 3.63, "Ta": 3.63}, "method": "Learned potentials made this structure. NEP89 quenched the two films, and PET-MAD relaxed them, and then, with every mass set to 25 u, melted the middle of the stack at 5000 K, held it at 3200 K for 4.5 ps, cooled it to 1400 K in 9 ps and then to 100 K, and relaxed it. r²SCAN at 500 eV (PAW, Γ point, dipole correction) then relaxed it for up to 12 steps, towards 0.12 eV/Å. Atoms tagged 0 stayed where the potentials put them, and those tagged 2 moved as one body. The undoped stacks' and crystalline oxides' values were calculated beforehand in the DFT code, with the same PAW files. A threshold shift is the vacuum step of a blank, which is the same stack with a layer of HfO₂, less this stack's.", "check_against_measurements": "This method missed its check: for six elements, differences between mean shifts were 0.32 V off, where 0.25 was allowed and predicting no change gives 0.44. That supports a large change's direction, and not its size. The other quantities are unchecked. No measured shift was compared for Mo.", "limits": "There is no silicon channel, gate metal or fixed charge, and the layer was put at the interface by hand. The potentials have no explicit long-range electrostatics. PET-MAD's energies favour large dipoles more than r²SCAN's do, so it probably exaggerates differences between layers. The slab's free faces can set its gap. The melt's height is fixed by an assumed volume for each oxide, which the added thickness mostly repeats.", "note": "This is one small glass. Its step scatters from glass to glass by 0.6 to 1.2 V, depending on the layer, so only the mean of many is a prediction. A state's shares are as the DFT code divides it among the atoms, and another division would give other shares.", "zero_of_the_shifts": "The blank only adds HfO₂ to HfO₂, which should shift nothing, yet its vacuum step lies 0.26 ± 0.05 V from that of the stack with no layer, for an unknown cause. So the zero of these shifts is unsure by about that much, and those from the blank were mostly more negative than the measured ones.", "threshold_shift_of_all_cells_V": {"mean": -0.344, "standard_error": 0.074, "cells": 125, "mean_from_the_stack_with_no_layer": -0.078}, "r2SCAN": {"vacuum_step_hafnia_less_silica_eV": -1.089, "slab_gap_eV": 2.434, "highest_filled_state_shares": {"Si": 0.0, "O": 0.96, "Hf": 0.04, "Ta": 0.0, "Mo": 0.0}, "lowest_empty_state_shares": {"Si": 0.0, "O": 0.37, "Hf": 0.04, "Ta": 0.02, "Mo": 0.57}, "threshold_shift_V": -0.307, "largest_force_left_eV_per_angstrom": 0.355, "dopants": {"Mo": {"effective_coordination_number": 3.92, "oxygen_bond_angstrom": 1.79, "share_of_its_oxygens_on_Si": 0.22, "share_of_its_oxygens_on_Hf": 0.22}, "Ta": {"effective_coordination_number": 4.64, "oxygen_bond_angstrom": 1.919, "share_of_its_oxygens_on_Si": 0.05, "share_of_its_oxygens_on_Hf": 0.7}}, "Si_O_Si_bridges": 45, "oxygens_on_one_Si": 6, "O_O_bonds": 0}, "structure_from_the_learned_potentials": {"cell_angstrom": [10.5, 10.5, 30.0], "elements": "Si O O Si O O O O O O O O O O Si O O O O Si O Si O Si O O O Si O O Si O Si Si O O O O O Si O O Si Si Si Si Si O O O O O O Si Si O O O Si Si Si Si O O O O O O Si Si O O O O Hf O O Hf Hf O O Hf O O O O O Hf Hf O O Hf Hf O O Hf O O O O O Hf O O O Hf Hf Hf O O Hf O O O Hf O O O O O O O O Hf O Hf Hf Hf Hf O O O O O O O O Hf Hf Hf Hf O O O O Ta O Ta O O O O O O O O O Mo O O O O O Mo O O O O Ta Mo O Ta Mo O", "tags": "100111110011010010000000101011011001100100010100000110010011110011111001221221222221111112221121211121212221121212221122112211212111221212221111111111111111111111111111111111", "positions_angstrom": [[5.54, 4.881, 9.661], [6.033, 1.217, 6.183], [3.886, 8.082, 8.499], [3.344, 4.449, 11.742], [1.233, 1.455, 11.771], [0.59, 6.902, 11.721], [10.183, 0.591, 9.645], [6.318, 3.499, 9.483], [4.447, 2.524, 7.909], [1.002, 2.716, 5.146], [3.498, 2.888, 12.242], [7.346, 1.499, 10.489], [8.086, 0.843, 7.868], [1.251, 7.846, 9.456], [3.244, 1.565, 8.439], [6.092, 9.52, 7.715], [0.928, 9.007, 18.804], [9.304, 9.105, 7.918], [6.905, 5.936, 5.911], [1.547, 9.244, 5.75], [5.449, 5.414, 8.162], [9.769, 4.477, 8.378], [0.288, 3.91, 7.278], [2.596, 6.413, 5.873], [6.689, 10.33, 12.474], [10.462, 9.365, 5.47], [8.094, 9.67, 10.158], [6.982, 0.121, 6.885], [1.688, 4.587, 17.83], [4.085, 4.677, 10.306], [2.14, 1.703, 5.761], [6.949, 8.936, 15.142], [4.29, 6.811, 13.741], [4.805, 9.402, 8.686], [7.857, 9.764, 5.817], [8.885, 3.175, 8.827], [2.897, 8.224, 11.321], [8.753, 5.523, 7.688], [1.642, 5.239, 5.275], [2.85, 1.557, 11.556], [5.622, 3.816, 6.01], [9.032, 7.354, 5.854], [8.516, 5.862, 6.124], [7.795, 0.232, 11.374], [4.952, 2.414, 6.359], [0.082, 0.453, 11.254], [9.152, 8.893, 6.282], [4.192, 6.049, 5.853], [2.104, 0.169, 5.209], [2.278, 7.878, 5.168], [9.487, 4.816, 5.263], [2.932, 1.854, 9.96], [0.597, 9.458, 11.501], [5.515, 5.344, 6.526], [2.284, 7.912, 8.25], [5.103, 9.342, 10.315], [2.138, 6.531, 7.428], [2.01, 1.713, 7.397], [8.933, 10.33, 8.899], [1.332, 8.136, 11.031], [0.35, 5.343, 11.326], [7.739, 2.941, 9.932], [3.814, 0.082, 8.277], [1.738, 9.137, 7.353], [10.364, 5.115, 9.779], [9.205, 0.619, 12.099], [6.488, 5.789, 10.71], [3.622, 0.181, 11.97], [4.169, 9.155, 11.67], [0.465, 4.179, 5.688], [3.65, 2.209, 5.411], [3.981, 5.573, 12.698], [7.366, 10.205, 24.788], [2.118, 3.194, 24.805], [7.153, 8.256, 20.775], [2.118, 10.199, 24.793], [4.561, 6.691, 24.854], [8.228, 1.005, 20.846], [5.99, 3.194, 23.314], [9.805, 3.198, 24.851], [7.365, 3.202, 24.781], [0.745, 10.2, 23.321], [9.807, 6.702, 24.845], [9.945, 5.78, 16.763], [0.796, 5.001, 14.621], [5.924, 10.214, 17.166], [2.259, 1.743, 19.162], [5.571, 5.63, 16.577], [8.849, 4.871, 20.988], [2.117, 6.702, 24.804], [4.561, 3.189, 24.849], [0.747, 3.201, 23.33], [2.141, 5.581, 15.955], [0.903, 6.693, 21.289], [10.13, 4.949, 23.036], [3.307, 3.298, 18.203], [2.154, 8.447, 22.841], [0.882, 10.061, 21.09], [7.275, 6.72, 17.016], [3.031, 9.541, 16.778], [7.402, 8.449, 22.836], [10.426, 8.236, 20.535], [10.128, 8.45, 23.03], [8.361, 4.774, 15.207], [2.157, 4.952, 22.848], [8.66, 8.45, 24.418], [3.41, 1.442, 24.426], [6.552, 3.276, 19.269], [5.833, 6.707, 21.189], [7.404, 4.957, 22.832], [5.495, 0.137, 19.026], [4.56, 10.192, 24.852], [8.672, 6.922, 20.942], [9.807, 10.2, 24.844], [8.657, 1.449, 24.415], [7.4, 1.45, 22.83], [5.064, 4.782, 18.788], [4.725, 7.36, 17.382], [10.129, 1.453, 23.031], [4.874, 1.443, 23.03], [6.323, 10.233, 21.098], [3.816, 9.542, 19.326], [4.879, 4.946, 23.039], [3.409, 8.441, 24.427], [5.602, 3.618, 21.048], [4.465, 5.233, 20.664], [8.657, 4.949, 24.418], [10.381, 7.785, 17.233], [5.991, 10.195, 23.319], [0.099, 4.147, 20.603], [8.164, 4.775, 19.01], [7.224, 1.322, 14.903], [2.154, 1.454, 22.842], [4.877, 8.443, 23.036], [8.018, 3.06, 20.874], [7.367, 6.701, 24.798], [8.808, 9.516, 20.616], [0.748, 6.7, 23.327], [5.996, 6.696, 23.324], [3.412, 4.943, 24.432], [1.334, 5.395, 19.681], [6.528, 8.662, 18.964], [3.826, 4.59, 16.42], [8.28, 3.794, 11.189], [9.904, 1.381, 19.754], [9.668, 5.93, 14.456], [4.911, 2.09, 18.721], [3.269, 8.114, 18.237], [1.75, 4.591, 11.515], [10.127, 7.603, 15.14], [9.746, 5.046, 12.525], [3.083, 6.734, 19.593], [2.971, 2.09, 16.534], [1.855, 7.236, 17.102], [6.553, 4.336, 13.123], [2.883, 4.132, 20.128], [9.468, 3.063, 17.211], [7.568, 5.226, 12.151], [8.092, 6.589, 13.224], [1.647, 0.37, 14.592], [0.738, 0.495, 17.282], [7.228, 1.319, 19.189], [8.827, 9.062, 17.398], [2.179, 0.52, 16.188], [5.484, 6.338, 14.742], [4.689, 0.323, 14.631], [2.981, 6.884, 14.68], [4.74, 8.23, 12.93], [0.941, 0.5, 19.358], [6.334, 0.004, 14.35], [6.785, 3.95, 17.081], [7.066, 8.624, 17.058], [8.615, 4.492, 17.118], [10.367, 6.789, 18.992]]}, "structure_after_r2SCAN": {"cell_angstrom": [10.5, 10.5, 30.0], "elements": "Si O O Si O O O O O O O O O O Si O O O O Si O Si O Si O O O Si O O Si O Si Si O O O O O Si O O Si Si Si Si Si O O O O O O Si Si O O O Si Si Si Si O O O O O O Si Si O O O O Hf O O Hf Hf O O Hf O O O O O Hf Hf O O Hf Hf O O Hf O O O O O Hf O O O Hf Hf Hf O O Hf O O O Hf O O O O O O O O Hf O Hf Hf Hf Hf O O O O O O O O Hf Hf Hf Hf O O O O Ta O Ta O O O O O O O O O Mo O O O O O Mo O O O O Ta Mo O Ta Mo O", "tags": "100111110011010010000000101011011001100100010100000110010011110011111001221221222221111112221121211121212221121212221122112211212111221212221111111111111111111111111111111111", "positions_angstrom": [[5.654, 4.872, 9.633], [6.033, 1.217, 6.183], [3.886, 8.082, 8.499], [3.46, 4.518, 11.743], [1.224, 1.494, 11.708], [0.681, 6.931, 11.833], [10.185, 0.564, 9.63], [6.418, 3.504, 9.356], [4.447, 2.524, 7.909], [1.002, 2.716, 5.146], [3.498, 2.963, 12.261], [7.335, 1.48, 10.419], [8.086, 0.843, 7.868], [1.288, 7.815, 9.502], [3.244, 1.565, 8.439], [6.092, 9.52, 7.715], [1.311, 9.762, 18.511], [9.304, 9.105, 7.918], [6.905, 5.936, 5.911], [1.547, 9.244, 5.75], [5.449, 5.414, 8.162], [9.769, 4.477, 8.378], [0.288, 3.91, 7.278], [2.596, 6.413, 5.873], [6.655, 10.6, 12.545], [10.462, 9.365, 5.47], [8.086, 9.676, 10.204], [6.982, 0.121, 6.885], [2.015, 5.124, 17.73], [4.243, 4.654, 10.336], [2.14, 1.703, 5.761], [7.198, 9.419, 14.902], [4.484, 6.992, 13.604], [4.805, 9.402, 8.686], [7.857, 9.764, 5.817], [8.978, 3.159, 8.882], [2.931, 8.346, 11.33], [8.753, 5.523, 7.688], [1.642, 5.239, 5.275], [2.846, 1.638, 11.561], [5.622, 3.816, 6.01], [9.032, 7.354, 5.854], [8.516, 5.862, 6.124], [7.77, 0.28, 11.398], [4.952, 2.414, 6.359], [0.072, 0.479, 11.236], [9.152, 8.893, 6.282], [4.192, 6.049, 5.853], [2.104, 0.169, 5.209], [2.278, 7.878, 5.168], [9.487, 4.816, 5.263], [2.952, 1.893, 9.959], [0.571, 9.471, 11.52], [5.515, 5.344, 6.526], [2.284, 7.912, 8.25], [5.14, 9.434, 10.284], [2.138, 6.531, 7.428], [2.01, 1.713, 7.397], [8.908, 10.319, 8.914], [1.378, 8.194, 11.057], [0.466, 5.362, 11.222], [7.778, 2.921, 9.927], [3.814, 0.082, 8.277], [1.738, 9.137, 7.353], [10.407, 5.213, 9.709], [9.204, 0.665, 12.082], [6.62, 5.788, 10.628], [3.646, 0.277, 11.974], [4.22, 9.285, 11.63], [0.465, 4.179, 5.688], [3.65, 2.209, 5.411], [4.091, 5.657, 12.696], [7.877, 11.077, 24.509], [2.629, 4.066, 24.526], [7.61, 9.122, 20.502], [2.63, 11.07, 24.514], [5.073, 7.563, 24.576], [8.703, 1.836, 20.552], [6.502, 4.066, 23.035], [10.317, 4.069, 24.572], [7.877, 4.073, 24.503], [1.257, 11.071, 23.043], [10.318, 7.573, 24.566], [10.498, 6.385, 16.768], [1.076, 5.467, 14.369], [6.359, 10.921, 16.697], [2.741, 2.448, 19.01], [5.928, 6.203, 16.445], [9.324, 5.704, 20.711], [2.629, 7.573, 24.525], [5.073, 4.06, 24.57], [1.259, 4.072, 23.052], [2.299, 6.065, 15.852], [1.405, 7.539, 21.021], [10.642, 5.82, 22.757], [3.724, 3.986, 18.057], [2.665, 9.318, 22.563], [1.35, 10.864, 20.799], [7.702, 7.286, 16.795], [3.275, 10.081, 16.406], [7.914, 9.32, 22.558], [10.87, 9.048, 20.28], [10.64, 9.322, 22.751], [8.868, 5.637, 14.964], [2.668, 5.823, 22.57], [9.172, 9.321, 24.14], [3.921, 2.313, 24.148], [7.036, 4.07, 19.018], [6.302, 7.57, 20.907], [7.915, 5.828, 22.554], [6.007, 0.929, 18.606], [5.072, 11.063, 24.573], [9.111, 7.763, 20.694], [10.318, 11.071, 24.566], [9.168, 2.321, 24.137], [7.912, 2.321, 22.551], [5.572, 5.585, 18.564], [5.259, 8.133, 17.082], [10.641, 2.324, 22.753], [5.386, 2.314, 22.751], [6.802, 11.079, 20.799], [4.319, 10.32, 18.879], [5.391, 5.817, 22.76], [3.921, 9.313, 24.148], [6.089, 4.44, 20.799], [4.962, 6.053, 20.443], [9.169, 5.82, 24.14], [10.844, 8.436, 16.995], [6.503, 11.066, 23.04], [0.59, 4.96, 20.428], [8.62, 5.532, 18.753], [7.315, 1.963, 14.562], [2.665, 2.325, 22.563], [5.389, 9.314, 22.758], [8.492, 3.881, 20.606], [7.879, 7.572, 24.519], [9.271, 10.35, 20.302], [1.26, 7.571, 23.048], [6.508, 7.567, 23.045], [3.924, 5.814, 24.153], [1.82, 6.177, 19.469], [7.027, 9.514, 18.65], [4.117, 5.28, 16.352], [8.218, 3.721, 11.242], [10.375, 2.213, 19.461], [10.109, 6.523, 13.889], [5.396, 2.857, 18.463], [3.742, 8.832, 17.893], [1.902, 4.714, 11.348], [10.581, 8.024, 14.889], [9.874, 4.966, 12.352], [3.59, 7.506, 19.316], [3.464, 2.749, 16.359], [2.291, 7.789, 16.948], [6.859, 4.726, 13.272], [3.382, 4.933, 19.928], [9.874, 3.78, 16.874], [7.783, 5.34, 12.037], [8.475, 6.918, 12.662], [1.998, 1.255, 14.308], [1.271, 1.295, 17.0], [7.72, 2.114, 18.87], [9.237, 9.635, 16.986], [2.674, 1.225, 15.853], [5.742, 6.655, 14.556], [4.72, 0.959, 14.608], [3.198, 7.247, 14.517], [4.919, 8.353, 12.761], [1.369, 1.26, 19.058], [6.391, 0.574, 14.417], [7.223, 4.618, 16.837], [7.466, 9.157, 16.765], [9.072, 5.24, 16.846], [10.792, 7.546, 18.804]]}, "run_times": ["melt and quench of 2 cells with the learned potential PET-MAD, 64 runs (174 atoms): 3,138 to 5,772 s each on 4 vCPUs (AMD EPYC, Intel Xeon).", "r²SCAN relaxation, 128 runs (174 atoms): 139 to 947 s each on 16 vCPUs (AMD EPYC, Intel Xeon).", "HSE06 single point, 4 runs (174 atoms): 534 to 1,585 s each on 16 vCPUs (AMD EPYC, Intel Xeon)."]}